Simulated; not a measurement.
{"title": "Selective deposition: binding and first reactions of iPrOH [isopropanol] on amorphous Al₂O₃ with 7.2 OH per nm²", "notation": "A star marks what is bound to the surface.", "series": [{"series": "Selective deposition: iPrOH [isopropanol] on each surface", "what_changes": "the surface"}, {"series": "Selective deposition: each inhibitor on amorphous Al₂O₃ with 7.2 OH per nm²", "what_changes": "the inhibitor"}], "method": {"slab": "The slab was cut from a glass that the learned potential PET-MAD-S 1.6 quenched from the melt, and that r²SCAN+rVV10 relaxed to zero stress. Its lower part is held, and carries three split water molecules. That potential placed the water, and annealed the slab, and r²SCAN+rVV10 then chose among several forms. For this record DFT relaxed all but the 52 held atoms of the slab's 111 (Al₃₆H₁₄O₆₁), in a periodic cell of 10.36 by 10.70 Å at 90° (1.11 nm²) that is 30 Å high.", "dft": "Plane-wave PAW DFT, with a cutoff of 540 eV (around which the plane waves fade out), the Γ point alone, Gaussian smearing of 0.01 eV and a dipole correction. Each gas is one molecule in a box, at the same cutoff. Structures were converged on r²SCAN+rVV10's own forces, to 0.03 eV/Å unless a doubt says otherwise, by our optimiser, in which a learned potential only chooses the next point. Each energy is then a single point with a search for lower electronic states, magnetic ones included. The values in HSE06-D3(BJ), optB88-vdW, rev-vdW-DF2 and ωB97M-V are such single points on r²SCAN+rVV10's structures, and not those methods' own minima or saddles.", "search_for_poses": "Poses of the whole molecule were proposed by the learned potential PET-MAD-S 1.6.0 and another learned potential, from 240 starts and by brief heating. DFT relaxed 7 of the lowest. The bound state is the lowest that stayed whole, of those and of the reactions' own starts, and a lower one may exist.", "search_for_reactions": "The sorts of reaction were chosen by rule, from the molecule's groups and the face's sites. Each was searched with the potential PET-MAD (PET-MAD-S 1.6, learned from r²SCAN without spin), with D3(BJ) added, from many docked starts at a few sites of each kind and from the lowest poses, by climbing from half-made bonds and by driving them. A second search with a learned potential proposed further paths. DFT followed the likeliest paths of the likeliest sorts, going by their tops and by how firmly their products are held. A product is its own path's, and a lower one may lie at another site. A saddle has a negative curvature in DFT, and was followed down on both sides. No barrier was searched for between the gas, the bound state and a path's own start. A lower path, or another reaction altogether, may exist.", "warnings": "The optimiser's points go through the program's interface for dynamics, which can warn of a trajectory's energy whenever the search jumps to an unrelated structure. A real change of electronic state at a given structure shows against its single point, and is then listed as a doubt.", "states": "All of these are r²SCAN+rVV10's, unless a key names another method. An atom's number is its place in the cell, and a bonded neighbour is any atom within about 1.3 times the sum of the covalent radii, which at a saddle can be a mere contact. Energies count from the surface before the step, with any arriving gas far away. An imaginary wavenumber is from DFT's curvature along a direction that the optimiser's model gave, so its size is a lower limit. A slab's gap and edges are those of the whole thin slab at its k-points, surface states and underside included, so they aren't the material's own. Where a molecule has no bound empty level, its LUMO is a state of its box. The dipole is the whole cell's, and is positive where its positive end is on top. Lists of vibrations hold the other atoms still, and so can give a smaller imaginary one. Positions are those of the molecule and the atoms that hold it, with the vacuum along +z."}, "known_errors": ["This method's transition states missed our check against measurements: r²SCAN+rVV10 put 18 of 19, mostly of small molecules on silicon and metals, lower against the gas than experiments do, and was off by 0.38 eV on average (76% of their mean size, or 3.7 decades in a rate at 250 °C), and rev-vdW-DF2 by 0.30 eV (59%). A second check judged r²SCAN+rVV10's mean errors by pass marks that we fixed beforehand. Its measurements are mostly of small molecules, and its desorptions mostly of weakly bound ones, near 200 K. The 55 free-energy barriers to desorption from metals were 22% off, mostly too high, which passes, but is no better than guessing one value for all (rev-vdW-DF2 was 30% off, mostly too low, and misses). Without Au and Ag r²SCAN+rVV10's error is 32%, which would miss. The 31 on bare oxides and graphite were 18% off, which passes (rev-vdW-DF2 was 29% off, and misses). The 20 prefactors of desorption were 1.5 decades off, mostly too high, which only just passes, but is no better than guessing one value for all. The 16 free-energy barriers to a first reaction on metals were 26% off, mostly too low, which misses (rev-vdW-DF2 was 26% off, mostly too low, and misses). The 14 free-energy barriers to a layer's decomposition on metals were 51% off, mostly too high, which misses, and is no better than guessing one value for all (rev-vdW-DF2 was 50% off, and misses). The worst was four times too high, in a perfect layer that left its fragments no free site, and 3 more layers gave no value. The 10 chances that a precursor reacts at a collision were 4.2 decades off, too high in 8, which misses, and is no better than guessing one value for all (rev-vdW-DF2 was 4.0 decades off, too high in 8, and misses). About half of those references are our estimates from the dose that saturates a face, whereas the calculation is for its best site. The 12 chances that H₂ or CH₄ reacts at a collision with a metal were 1.6 decades off, too high in 12, which passes (rev-vdW-DF2 was 1.0 decades off, too high in 10, and passes). The 43 full layers' densities were 27% off, which misses. On metals the outcome was right for 42 of 43 molecules that react on heating, and 18 of 27 that leave whole, which misses. Another 5 of its slowest cases hadn't ended. No rate was checked for a precursor of Mo, Ru or Hf, on a native oxide, or for any precursor on a layer.", "In r²SCAN+rVV10, 39 bound states moved by 0.02 eV on average (1% of the binding), and by 0.2 eV at most. The tops of 34 fastest reactions moved by 0.11 eV (11% of the barrier): four were lower by 0.1 to 0.5 eV, and three were higher, the worst by 0.8 and 1.2 eV. Once a slower reaction's top fell by 0.5 eV, which made it the fastest. Both searches share their potentials and their rules for sites, so they can miss the same path.", "Outside the rates, energies are electronic ones, extrapolated to no smearing, with no zero-point, thermal or entropy terms and no spin–orbit coupling. They hold for this slab and coverage, and the slab's size wasn't varied for this case.", "The face is one ideal slab, without steps, defects or impurities other than any that its description names, and it carries one such molecule in each cell.", "These are calculated steps on ideal slabs, and no forecast of whether or where a film grows, even where the methods agree. A rule that we built on such steps called 22 of 50 published cases of selective deposition rightly (44%), where always saying “no selectivity” gets 25.", "The Al₂O₃ slab isn't in its lowest form. The values here count from the slab as it was prepared, unless they say otherwise."], "doubts": ["This is one patch of 1.1 nm² of one glass, whose sites differ from each other and from other patches'."], "binding": {"value": {"quantity": "adsorption energy, which is negative where it binds. With its sign turned it's the barrier to desorption, if none lies in the way of adsorption", "eV": {"r²SCAN+rVV10": -1.24, "HSE06-D3(BJ)": -1.19, "optB88-vdW": -1.26, "rev-vdW-DF2": -1.11, "ωB97M-V": -1.26}, "agreement": "The slab's 5 methods with dispersion agree on the sign, and span 0.15 eV, or 12% of r²SCAN+rVV10's value."}, "relaxed_poses_above_the_lowest_in_r²SCAN+rVV10_eV": "0.00, 0.00, 0.00, 0.03, 0.15, 0.24, 0.26. These are the relaxations' own energies, before any search for a lower magnetic state.", "held_by": "1 bond between its O and the face's Al", "shortest_distances_Å": {"its O to the face's Al": 1.97}, "states": {"the surface alone": {"bonded_neighbours_Å": {"Al89": "O90 1.82, O81 1.85, O71 1.85, O56 1.88, O78 1.93"}, "bader_charges_e": {"Al89": 2.59}, "gap_eV": {"r²SCAN+rVV10": 4.59, "HSE06-D3(BJ)": 5.68}, "band_edges_from_the_vacuum_eV": {"r²SCAN+rVV10": {"highest_filled": -6.72, "lowest_empty": -2.14}, "HSE06-D3(BJ)": {"highest_filled": -7.6, "lowest_empty": -1.92}}, "dipole_e_Å": -0.24}, "the free molecule": {"bonded_neighbours_Å": {"O115": "H123 0.96, C113 1.43", "H123": "O115 0.96"}, "bader_charges_e": {"O115": -1.11, "H123": 0.55}, "homo_lumo_gap_eV": {"r²SCAN+rVV10": 6.31, "HSE06-D3(BJ)": 6.9}}, "the bound molecule": {"bonded_neighbours_Å": {"Al89": "O90 1.84, O81 1.88, O71 1.89, O78 1.95, O115 1.97, O56 2.06", "O115": "H123 0.97, C113 1.47, Al89 1.97", "H123": "O115 0.97"}, "bader_charges_e": {"Al89": 2.6, "O115": -1.22, "H123": 0.61, "sum over the atoms from the gas": 0.0}, "gap_eV": {"r²SCAN+rVV10": 4.62, "HSE06-D3(BJ)": 5.67}, "dipole_e_Å": 0.22}}, "vibrations": {"method": "r²SCAN+rVV10, harmonic, with imaginary wavenumbers written as negative", "moving_atoms": "C3H8O", "zero_point_energy_less_the_reactants_eV": 0.07, "wavenumbers_per_cm": [3760, 3108, 3107, 3091, 3082, 3063, 3020, 2998, 1510, 1496, 1481, 1477, 1412, 1404, 1386, 1380, 1283, 1193, 1138, 1107, 950, 939, 933, 818, 553, 476, 394, 383, 317, 256, 227, 163, 101, 77, 58, 51]}, "positions_Å": "O56 8.60 5.93 13.54; O71 8.94 6.80 15.96; O78 6.49 7.15 14.84; O81 6.03 4.70 14.88; Al89 7.61 5.62 15.32; O90 8.66 4.12 15.38; C112 4.95 4.92 18.15; C113 6.33 4.42 17.81; C114 7.11 3.89 18.99; O115 7.08 5.54 17.21; H116 4.99 5.71 18.91; H117 4.45 5.31 17.26; H118 4.34 4.10 18.53; H119 6.26 3.67 17.02; H120 8.10 3.55 18.69; H121 7.21 4.66 19.77; H122 6.58 3.05 19.44; H123 7.90 5.69 17.70"}, "reactions": [{"sort": "condensation of its O–H with the face's O–H group", "equation": "OH* + iPrOH → OiPr* + H₂O", "reacting_bonds": {"where_the_path's_search_began": "in place of an OH bonded to one Al, with the molecule's hydrogen going straight to the OH", "bonds_to_form": ["H123–O106", "Al75–O115"], "bonds_to_break": ["O115–H123"], "bonds_free_to_break_or_stay": ["Al75–O106"]}, "outcome": "Two saddles were found on the path.", "values": [{"quantity": "barrier, from the bound molecule to the highest saddle", "eV": {"HSE06-D3(BJ)": 1.02, "optB88-vdW": 0.97, "rev-vdW-DF2": 0.97, "ωB97M-V": 1.1}}, {"quantity": "energy of the highest saddle, from the reactants apart", "eV": {"r²SCAN+rVV10": -0.24, "HSE06-D3(BJ)": -0.17, "optB88-vdW": -0.29, "rev-vdW-DF2": -0.14, "ωB97M-V": -0.16}, "agreement": "The slab's 5 methods with dispersion agree on the sign, and span 0.15 eV, or 62% of r²SCAN+rVV10's value."}, {"quantity": "reaction energy with all the products on the surface, from the reactants apart", "eV": {"r²SCAN+rVV10": -0.71, "HSE06-D3(BJ)": -0.74, "optB88-vdW": -0.79, "rev-vdW-DF2": -0.67, "ωB97M-V": -0.69}, "agreement": "The slab's 5 methods with dispersion agree on the sign, and span 0.12 eV, or 17% of r²SCAN+rVV10's value."}, {"quantity": "reaction energy with the by-product in the gas, from the reactants apart", "eV": {"r²SCAN+rVV10": -0.1, "HSE06-D3(BJ)": -0.15, "optB88-vdW": -0.18, "rev-vdW-DF2": -0.09, "ωB97M-V": -0.14}, "agreement": "The slab's 5 methods with dispersion agree on the sign, and span 0.09 eV, about a value near zero."}, {"quantity": "desorption energy of the by-product, which includes the surface's relaxation afterwards, with no barrier searched for", "eV": {"r²SCAN+rVV10": 0.61, "HSE06-D3(BJ)": 0.59, "optB88-vdW": 0.61, "rev-vdW-DF2": 0.58, "ωB97M-V": 0.55}, "agreement": "The slab's 5 methods with dispersion agree on the sign, and span 0.06 eV, or 10% of r²SCAN+rVV10's value."}], "states": [{"state": "the path's start", "is": "a minimum", "energy_eV": -0.67, "lengths_Å": {"H123–O106": 1.68, "Al75–O115": 3.12, "O115–H123": 0.99, "Al75–O106": 1.75}, "bonded_neighbours_Å": {"Al75": "O106 1.75, O90 1.76, O77 1.84, O100 1.88, O79 2.19", "O106": "H107 0.96, Al75 1.75", "O115": "H123 0.99, C113 1.43", "H123": "O115 0.99"}, "bader_charges_e": {"Al75": 2.59, "O106": -1.41, "O115": -1.23, "H123": 0.62, "sum over the atoms from the gas": -0.04}, "gap_eV": {"r²SCAN+rVV10": 4.47, "HSE06-D3(BJ)": 5.53}, "dipole_e_Å": -0.03}, {"state": "saddle 1", "is": "a saddle", "energy_eV": -0.25, "lengths_Å": {"H123–O106": 1.81, "Al75–O115": 2.5, "O115–H123": 0.98, "Al75–O106": 1.77}, "angles_deg": {"O115–H123–O106": 128, "Al75–O106–H123": 86, "H123–O115–Al75": 75, "O106–Al75–O115": 70}, "imaginary_wavenumber_per_cm": 92, "bonded_neighbours_Å": {"Al75": "O106 1.77, O90 1.78, O100 1.88, O77 1.88", "O106": "H107 0.96, Al75 1.77", "O115": "H123 0.98, C113 1.44", "H123": "O115 0.98"}, "bader_charges_e": {"Al75": 2.59, "O106": -1.41, "O115": -1.21, "H123": 0.61}, "gap_eV": {"r²SCAN+rVV10": 4.64, "HSE06-D3(BJ)": 5.71}, "dipole_e_Å": -0.01, "other_bonds_since_the_reactants": "Al75–O79 parted"}, {"state": "intermediate 1", "is": "a minimum", "energy_eV": -0.39, "lengths_Å": {"H123–O106": 1.88, "Al75–O115": 1.97, "O115–H123": 0.98, "Al75–O106": 1.81}, "other_bonds_since_the_reactants": "Al75–O79 parted"}, {"state": "saddle 2", "is": "a saddle", "energy_eV": -0.24, "lengths_Å": {"H123–O106": 1.29, "Al75–O115": 1.88, "O115–H123": 1.16, "Al75–O106": 1.94}, "angles_deg": {"O115–H123–O106": 137, "Al75–O106–H123": 73, "H123–O115–Al75": 78, "O106–Al75–O115": 73}, "imaginary_wavenumber_per_cm": 732, "bonded_neighbours_Å": {"Al75": "O90 1.78, O100 1.86, O115 1.88, O77 1.93, O106 1.94, H123 1.98", "O106": "H107 0.96, Al75 1.94", "O115": "H123 1.16, C113 1.44, Al75 1.88", "H123": "O115 1.16, Al75 1.98"}, "bader_charges_e": {"Al75": 2.59, "O106": -1.33, "O115": -1.32, "H123": 0.62}, "gap_eV": {"r²SCAN+rVV10": 4.65, "HSE06-D3(BJ)": 5.7}, "dipole_e_Å": 0.09, "other_bonds_since_the_reactants": "Al75–O79 parted"}, {"state": "the path's end", "is": "a minimum", "energy_eV": -0.71, "lengths_Å": {"H123–O106": 0.99, "Al75–O115": 1.75, "O115–H123": 1.79, "Al75–O106": 3.31}, "bonded_neighbours_Å": {"Al75": "O115 1.75, O90 1.78, O77 1.86, O100 1.89, O79 2.14", "O106": "H107 0.96, H123 0.99", "O115": "C113 1.42, Al75 1.75", "H123": "O106 0.99"}, "bader_charges_e": {"Al75": 2.59, "O106": -1.21, "O115": -1.39, "H123": 0.62}, "gap_eV": {"r²SCAN+rVV10": 4.27, "HSE06-D3(BJ)": 5.32}, "dipole_e_Å": -0.18}, {"state": "the surface after the step", "is": "a minimum", "lengths_Å": {"Al75–O115": 1.72}, "bonded_neighbours_Å": {"Al75": "O115 1.72, O90 1.78, O77 1.86, O100 1.90, O79 2.16", "O115": "C113 1.41, Al75 1.72"}, "bader_charges_e": {"Al75": 2.59, "O115": -1.41}, "gap_eV": {"r²SCAN+rVV10": 3.89, "HSE06-D3(BJ)": 4.92}, "band_edges_from_the_vacuum_eV": {"r²SCAN+rVV10": {"highest_filled": -6.01, "lowest_empty": -2.13}, "HSE06-D3(BJ)": {"highest_filled": -6.83, "lowest_empty": -1.91}}, "dipole_e_Å": -0.24}, {"state": "the leaving gas", "is": "a molecule of H₂O", "lengths_Å": {"H123–O106": 0.96}, "bonded_neighbours_Å": {"O106": "H107 0.96, H123 0.96", "H123": "O106 0.96"}, "bader_charges_e": {"O106": -1.13, "H123": 0.57}, "homo_lumo_gap_eV": {"r²SCAN+rVV10": 7.22, "HSE06-D3(BJ)": 7.97}}], "vibrations_at_its_top": {"method": "r²SCAN+rVV10, harmonic, with imaginary wavenumbers written as negative", "moving_atoms": "C3H9AlO2", "zero_point_energy_less_the_reactants_eV": -0.04, "wavenumbers_per_cm": [3838, 3118, 3105, 3091, 3083, 3017, 3013, 2995, 1898, 1499, 1486, 1475, 1472, 1420, 1395, 1381, 1356, 1348, 1189, 1150, 1141, 995, 939, 921, 861, 730, 654, 590, 568, 552, 499, 463, 407, 364, 297, 263, 239, 219, 177, 121, 95, 86, 64, 41, -720]}, "positions_Å": {"saddle 2": "Al75 9.01 2.55 16.14; O77 9.38 1.06 14.97; O90 8.70 4.09 15.31; O100 7.62 1.38 16.53; O106 8.77 3.32 17.91; H107 8.80 4.28 17.92; C112 10.88 0.55 18.69; C113 11.41 1.17 17.41; C114 12.87 1.55 17.53; O115 10.64 2.33 17.07; H116 11.06 1.21 19.53; H117 9.80 0.40 18.62; H118 11.36 -0.40 18.88; H119 11.29 0.46 16.58; H120 13.22 2.05 16.63; H121 13.01 2.24 18.37; H122 13.47 0.65 17.72; H123 9.97 2.86 17.85", "the surface after the step": "Al75 9.19 2.51 15.85; O77 9.40 0.92 14.91; O79 10.67 2.91 14.33; O90 8.66 4.13 15.36; O100 7.62 1.56 16.36; C112 10.40 0.91 19.01; C113 10.98 1.39 17.68; C114 12.45 1.76 17.81; O115 10.24 2.49 17.21; H116 10.50 1.71 19.76; H117 9.34 0.69 18.91; H118 10.93 0.03 19.38; H119 10.92 0.55 16.97; H120 12.83 2.14 16.86; H121 12.57 2.56 18.55; H122 13.04 0.90 18.12"}}, {"sort": "scission of its O–H bond", "equation": "iPrOH → OiPr* + H*, by O–H scission", "reacting_bonds": {"where_the_path's_search_began": "with the molecule's H brought to an O atom bonded to three Al, and its O to an Al atom bonded to five O, across the bond between those", "bonds_to_form": ["H123–O81", "O115–Al89"], "bonds_to_break": ["O115–H123"], "bonds_free_to_break_or_stay": ["O81–Al89"]}, "outcome": "One saddle was found on the path.", "doubts": ["Some of these results are doubtful; see the notes after them."], "values": [{"quantity": "barrier, from the bound molecule to the highest saddle", "eV": {"r²SCAN+rVV10": 0.58, "HSE06-D3(BJ)": 0.57, "optB88-vdW": 0.58, "rev-vdW-DF2": 0.56, "ωB97M-V": 0.68}, "agreement": "The slab's 5 methods with dispersion span 0.12 eV, or 21% of r²SCAN+rVV10's value."}, {"quantity": "energy of the highest saddle, from the reactants apart", "eV": {"r²SCAN+rVV10": -0.66, "HSE06-D3(BJ)": -0.61, "optB88-vdW": -0.69, "rev-vdW-DF2": -0.56, "ωB97M-V": -0.58}, "agreement": "The slab's 5 methods with dispersion agree on the sign, and span 0.13 eV, or 20% of r²SCAN+rVV10's value."}, {"quantity": "reaction energy with all the products on the surface, from the reactants apart", "eV": {"r²SCAN+rVV10": -0.66, "HSE06-D3(BJ)": -0.62, "optB88-vdW": -0.69, "rev-vdW-DF2": -0.56, "ωB97M-V": -0.61}, "agreement": "The slab's 5 methods with dispersion agree on the sign, and span 0.13 eV, or 20% of r²SCAN+rVV10's value."}], "states": [{"state": "the saddle", "is": "a saddle", "energy_eV": -0.66, "lengths_Å": {"H123–O81": 1.09, "O115–Al89": 1.81, "O115–H123": 1.37, "O81–Al89": 2.43}, "angles_deg": {"O115–H123–O81": 149, "Al89–O81–H123": 61, "H123–O115–Al89": 83, "O81–Al89–O115": 66}, "imaginary_wavenumber_per_cm": 166, "bonded_neighbours_Å": {"O81": "H123 1.09, Al65 1.79, Al62 1.79", "Al89": "O71 1.80, O90 1.81, O115 1.81, O78 1.92, O56 2.15", "O115": "C113 1.43, Al89 1.81", "H123": "O81 1.09"}, "bader_charges_e": {"Al89": 2.6, "O115": -1.34, "H123": 0.64, "sum over the atoms from the gas": -0.13}, "gap_eV": {"r²SCAN+rVV10": 4.64, "HSE06-D3(BJ)": 5.73}, "dipole_e_Å": -0.16}, {"state": "the path's end", "is": "a minimum", "energy_eV": -0.66, "lengths_Å": {"H123–O81": 1.04, "O115–Al89": 1.79, "O115–H123": 1.49, "O81–Al89": 2.48}, "bonded_neighbours_Å": {"O81": "H123 1.04, Al65 1.80, Al62 1.80", "Al89": "O115 1.79, O71 1.80, O90 1.80, O78 1.92, O56 2.20", "O115": "C113 1.43, Al89 1.79", "H123": "O81 1.04"}, "bader_charges_e": {"O81": -1.59, "Al89": 2.59, "O115": -1.36, "H123": 0.65, "sum over the atoms from the gas": -0.15}, "gap_eV": {"r²SCAN+rVV10": 4.59, "HSE06-D3(BJ)": 5.64}, "dipole_e_Å": -0.2}], "notes_on_the_results": {"doubts": ["Its product is only a shoulder just past the saddle, and no settled form of it was found."]}}], "rates": {"about": "Rates are by transition-state theory, from each named method's energies on r²SCAN+rVV10's structures, with a value for each temperature. The spread is the range of the methods' logarithms. rev-vdW-DF2 and optB88-vdW are close kin, so their agreement shows little. Gases are ideal, with their translation, rigid rotation, symmetry number and spin. Calculated vibrations are r²SCAN+rVV10's harmonic ones, of the whole molecule and of the surface's light atoms that it engages. A small imaginary one counts as real, and any under 50 cm⁻¹ is raised to that. Estimated vibrations come from a rule of ours, which turns a gas's rigid motions into soft vibrations and is fitted to calculated ones, so their prefactors are only typical ones. On 919 calculated states, most of them outside that fit, it misses the free energy's thermal part by 12% on average (about 13-fold in a rate at 280 °C), and by far more with bulky ligands, so it's shifted to match a like calculated state where there is one. Every site is taken to cover 0.2 nm², to match the calculated one, to ignore its neighbours and to trap each molecule that strikes it while it's empty. Desorption follows from that by detailed balance. “At once” marks a constant over kT/h, about 10¹³ s⁻¹, where this theory fails and no spread is given. A reaction's rate is how fast an unreacted site is converted for good, if that were its only reaction. A product can fall back until its by-product leaves, or until a further step uses it up, which is assumed to take a second. Only the time that a site spends unreacted is counted, so a rate can exceed that step's. The rate includes the wait for a molecule, so it can't exceed the collisions, and methods that all reach that limit may still differ on the barrier. Tunnelling, other conformers and a weakly bound molecule's free gliding are left out, so the spread isn't the whole error. These are single steps on an ideal face, and not rates of growth.", "celsius": [150, 250, 350, 450], "gas_pressure_Pa": 10, "log10_collisions_with_a_site_per_second": [4.5, 4.5, 4.4, 4.4], "the_whole_molecule": {"vibrations": "calculated", "entropy_of_adsorption_J_per_mol_K_at_250_C_and_1_bar": -172, "desorption": {"log10_prefactor_per_second_at_250_C": 17.2, "arrhenius_activation_energy_eV_at_250_C": {"r²SCAN+rVV10": 1.11, "rev-vdW-DF2": 0.99, "optB88-vdW": 1.13, "HSE06-D3(BJ)": 1.06, "ωB97M-V": 1.14}, "log10_rate_constant_per_second": {"r²SCAN+rVV10": [3.9, 6.5, 8.2, 9.4], "rev-vdW-DF2": [5.5, 7.7, 9.2, 10.3], "optB88-vdW": [3.7, 6.3, 8.0, 9.3], "HSE06-D3(BJ)": [4.6, 7.0, 8.6, 9.8], "ωB97M-V": [3.7, 6.3, 8.0, 9.3], "spread": [1.8, 1.4, 1.2, 1.0]}}, "log10_share_of_sites_taken_if_it_did_not_react": {"r²SCAN+rVV10": [-0.1, -2.0, -3.8, -5.0], "rev-vdW-DF2": [-1.0, -3.3, -4.8, -5.9], "optB88-vdW": [-0.1, -1.8, -3.6, -4.9], "HSE06-D3(BJ)": [-0.3, -2.5, -4.2, -5.4], "ωB97M-V": [-0.1, -1.8, -3.6, -4.9], "spread": [0.9, 1.5, 1.2, 1.0]}}, "reactions": [{"equation": "OH* + iPrOH → OiPr* + H₂O", "vibrations": "calculated", "over_its_transition_state_from_the_bound_molecule": {"log10_prefactor_per_second_at_250_C": 12.2, "arrhenius_activation_energy_eV_at_250_C": {"r²SCAN+rVV10": 0.89, "rev-vdW-DF2": 0.86, "optB88-vdW": 0.86, "HSE06-D3(BJ)": 0.91, "ωB97M-V": 0.99}, "log10_rate_constant_per_second": {"r²SCAN+rVV10": [3.6, 5.0, 6.0], "rev-vdW-DF2": [2.0, 3.9, 5.3, 6.2], "optB88-vdW": [1.9, 3.9, 5.2, 6.2], "HSE06-D3(BJ)": [1.4, 3.5, 4.9, 5.9], "ωB97M-V": [0.4, 2.7, 4.2, 5.3]}}, "log10_reverse_rate_constant_per_second": {"r²SCAN+rVV10": [7.6, 8.4, 9.0, 9.5], "rev-vdW-DF2": [6.9, 7.9, 8.6, 9.1], "optB88-vdW": [7.2, 8.2, 8.8, 9.3], "HSE06-D3(BJ)": [6.4, 7.5, 8.3, 8.8], "ωB97M-V": [6.9, 7.9, 8.6, 9.1], "spread": [0.9, 0.7, 0.7]}, "desorption_of_its_by_product": {"log10_prefactor_per_second_at_250_C": 16.1, "arrhenius_activation_energy_eV_at_250_C": {"r²SCAN+rVV10": 0.5, "rev-vdW-DF2": 0.47, "optB88-vdW": 0.5, "HSE06-D3(BJ)": 0.48, "ωB97M-V": 0.44}, "log10_rate_constant_per_second": {"r²SCAN+rVV10": [10.1, 11.2, 12.0, 12.5], "rev-vdW-DF2": [10.4, 11.5, 12.2, 12.7], "optB88-vdW": [10.1, 11.3, 12.0, 12.5], "HSE06-D3(BJ)": [10.3, 11.4, 12.2, 12.7], "ωB97M-V": [10.8, 11.8, 12.5, 12.9], "spread": [0.7, 0.6, 0.5, 0.4]}}, "log10_chance_that_a_colliding_molecule_reacts_before_it_leaves": {"rev-vdW-DF2": [-3.5, -3.8, -4.0, -4.1], "optB88-vdW": [-1.8, -2.8, -3.1], "HSE06-D3(BJ)": [-3.5, -3.7, -3.9], "ωB97M-V": [-3.6, -3.8, -3.9]}, "log10_rate_per_site_per_second_if_it_were_the_only_reaction": {"rev-vdW-DF2": [0.7, 0.5, 0.3], "optB88-vdW": [1.9, 2.1, 1.3], "HSE06-D3(BJ)": [1.1, 0.9, 0.7, 0.5], "ωB97M-V": [0.4, 0.9, 0.6, 0.5]}}, {"equation": "iPrOH → OiPr* + H*, by O–H scission", "note": "By r²SCAN+rVV10 at 150 °C its product mostly falls back, so its rate rests on the assumed further step, and would be higher if that is quicker.", "vibrations": "calculated and estimated", "over_its_transition_state_from_the_bound_molecule": {"log10_prefactor_per_second_at_250_C": 12.2, "log10_rate_constant_per_second": {"r²SCAN+rVV10": [6.6, 7.7, 8.4, 8.9], "rev-vdW-DF2": [6.9, 7.9, 8.6, 9.1], "optB88-vdW": [6.7, 7.7, 8.5, 9.0], "HSE06-D3(BJ)": [6.7, 7.8, 8.5, 9.0], "ωB97M-V": [5.4, 6.7, 7.6, 8.2], "spread": [0.9]}}, "log10_rate_per_site_per_second_if_it_were_the_only_reaction": {"r²SCAN+rVV10": [-6.8, -7.6, -8.6, -9.3], "rev-vdW-DF2": [-7.3, -8.6, -9.4, -10.0], "optB88-vdW": [-6.6, -7.3, -8.3, -9.1], "HSE06-D3(BJ)": [-6.8, -7.9, -8.9, -9.6], "ωB97M-V": [-7.6, -8.1, -9.0, -9.7], "spread": [1.3, 1.1, 0.9]}}]}, "run_times": ["placing of the adsorbate's starts, by geometry alone: 4 s on 4 vCPUs (Intel Xeon).", "relaxations with a learned potential, and not DFT, 2 runs (123 atoms): 3 to 48 s each on one shared H100.", "anneals by molecular dynamics, and relaxations with a learned potential, and not DFT, 3 runs (120 to 123 atoms): 41 to 76 s each on one shared H100.", "search for poses with the learned potential PET-MAD-S 1.6.0 and D3 (123 atoms): 1,461 s on 16 vCPUs (AMD EPYC).", "r²SCAN+rVV10 relaxation, with the learned potential PET-MAD choosing the steps, 13 runs (111 to 123 atoms): 32 to 212 s each on 16 vCPUs (AMD EPYC, Intel Xeon).", "r²SCAN+rVV10 single point, with a search for lower electronic states, 15 runs (111 to 123 atoms): 37 to 210 s each on 16 vCPUs (AMD EPYC, Intel Xeon).", "r²SCAN+rVV10 relaxation of a molecule in the DFT code, with the learned potential PET-MAD choosing the steps, 2 runs (3 to 12 atoms): 23 to 35 s each on 8 vCPUs (AMD EPYC, Intel Xeon).", "r²SCAN+rVV10 single point of a molecule in the DFT code, with a search for lower electronic states, 2 runs (3 to 12 atoms): 27 to 29 s each on 8 vCPUs (AMD EPYC, Intel Xeon).", "search for the step's paths with the learned potential PET-MAD and D3(BJ), 2 runs (123 atoms): 4,529 to 5,507 s each on 32 vCPUs (Intel Xeon).", "first guesses at the step's saddles with the learned potential PET-MAD and D3(BJ), 2 runs (123 atoms): 376 to 460 s each on 16 vCPUs (AMD EPYC).", "searches for saddles and their ends with a learned potential, and not DFT, 6 runs (123 atoms): 30 to 332 s each on one shared H100.", "turning groups about their bonds, with no energies, 2 runs: 3 s each on 4 vCPUs (AMD EPYC).", "checks of the proposed structures with the learned potential PET-MAD and D3(BJ), 2 runs (123 atoms): 281 to 527 s each on 8 vCPUs (AMD EPYC, Intel Xeon).", "r²SCAN+rVV10 search for saddles and their ends in the DFT code, with the learned potential PET-MAD choosing the steps, 2 runs (123 atoms): 718 to 1,244 s each on 32 vCPUs (AMD EPYC, Intel Xeon).", "rev-vdW-DF2 single point of a molecule in the DFT code, with a search for lower electronic states, 2 runs (3 to 12 atoms): 20 to 31 s each on 8 vCPUs (AMD EPYC, Intel Xeon).", "optB88-vdW single point of a molecule in the DFT code, with a search for lower electronic states, 2 runs (3 to 12 atoms): 20 to 31 s each on 8 vCPUs (AMD EPYC, Intel Xeon).", "HSE06-D3(BJ) single point of a molecule in the DFT code, with a search for lower electronic states, 2 runs (3 to 12 atoms): 20 to 29 s each on 8 vCPUs (AMD EPYC, Intel Xeon).", "ωB97M-V single point of a molecule in the DFT code, with a search for lower electronic states, 2 runs (3 to 12 atoms): 65 to 73 s each on 8 vCPUs (AMD EPYC, Intel Xeon).", "rev-vdW-DF2 single point, with a search for lower electronic states, 2 runs (111 to 123 atoms): 30 to 52 s each on 16 vCPUs (AMD EPYC).", "optB88-vdW single point, with a search for lower electronic states, 2 runs (111 to 123 atoms): 39 to 87 s each on 16 vCPUs (AMD EPYC, Intel Xeon).", "HSE06-D3(BJ) single point, with a search for lower electronic states (111 atoms): 14 s on one H200.", "ωB97M-V single point, with a search for lower electronic states (111 atoms): 23 s on one H200.", "rev-vdW-DF2 single points on 3 structures in the DFT code, with a search for lower electronic states (123 atoms): 98 s on 16 vCPUs (AMD EPYC).", "optB88-vdW single points on 3 structures in the DFT code, with a search for lower electronic states (123 atoms): 223 s on 16 vCPUs (Intel Xeon).", "HSE06-D3(BJ) single points on 3 structures in the DFT code, with a search for lower electronic states (123 atoms): 42 s on one H100.", "ωB97M-V single points on 3 structures in the DFT code, with a search for lower electronic states (123 atoms): 70 s on one H100.", "rev-vdW-DF2 single points on 5 structures in the DFT code, with a search for lower electronic states (123 atoms): 148 s on 16 vCPUs (AMD EPYC).", "optB88-vdW single points on 5 structures in the DFT code, with a search for lower electronic states (123 atoms): 154 s on 16 vCPUs (AMD EPYC).", "HSE06-D3(BJ) single points on 5 structures in the DFT code, with a search for lower electronic states (123 atoms): 78 s on one H100.", "ωB97M-V single points on 5 structures in the DFT code, with a search for lower electronic states (123 atoms): 118 s on one H100.", "r²SCAN+rVV10 force constants by finite differences in the DFT code, 11 runs (111 to 123 atoms): 87 to 710 s each on 16 vCPUs (AMD EPYC, Intel Xeon).", "r²SCAN+rVV10 force constants by finite differences in the DFT code, 2 runs (3 to 12 atoms): 85 to 275 s each on 8 vCPUs (AMD EPYC, Intel Xeon).", "HSE06-D3(BJ) single point, with a search for lower electronic states (123 atoms): 21 s on one H100.", "ωB97M-V single point, with a search for lower electronic states (123 atoms): 32 s on one H100."]}